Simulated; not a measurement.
{"formula": "Rb2ZrF6", "space_group": "P-3m1", "property": "relaxed structure and ground state", "method": {"name": "rev-vdW-DF2", "program": "VASP 6.6.1", "in_general": "The crystal is relaxed with density functional theory in VASP, a plane-wave PAW code, using rev-vdW-DF2, a nonlocal van der Waals functional, with spin. DFT starts from a learned potential's guess (PET-MAD or PET-OMat) where that lies near the starting structure, and from the starting structure too where the guess goes far. A few collinear magnetic orders are tried wherever a moment survives, and the relaxation keeps the starting symmetry unless such an order lowers it. All this is at 0 K, for perfectly ordered crystals, without zero-point energy, spin–orbit coupling or a Hubbard U. VASP gives the energies, forces and stresses, and our own optimiser moves the atoms and the cell, with the stress corrected for the finite cutoff."}, "values": {"volume_Å3_per_atom": 17.34, "density_g_per_cm3": 4.0, "formation_energy_eV_per_atom": -3.532, "band_gap_eV": 6.89, "least_direct_gap_eV": 6.9, "magnetic_order": "none"}, "structure": {"cell": {"a": 6.134, "c": 4.79}, "sites": [["Rb", "2d", "1/3", "2/3", 0.3013], ["Zr", "1a", 0, 0, 0], ["F", "6i", 0.1595, 0.8405, 0.7691]], "relaxed_in": "rev-vdW-DF2", "starting_structure": "a measured one from the Crystallography Open Database", "before_relaxation": {"space_group": "P-3m1", "cell": {"a": 6.16, "c": 4.82}, "sites": [["Rb", "2d", "1/3", "2/3", 0.309], ["Zr", "1a", 0, 0, 0], ["F", "6i", 0.167, 0.833, 0.794]]}}, "measured": ["Measured at an unlisted temperature: a = 6.160 Å and c = 4.820 Å (Bode and Teufer, Zeitschrift für anorganische und allgemeine Chemie 283, 18, 1956; COD 1534286). The relaxed volume is 1.5% smaller. In the measured cell, the relaxed fractional coordinates put every atom within 0.15 Å of its measured place."], "notes_on_the_results": {"notes": ["Relaxed Rb₂ZrF₆: space group P-3m1, 9 atoms in the primitive cell, 17.34 Å³ per atom, 4.00 g/cm³", "Neighbours: Rb has 12 F (3 at 2.90, 6 at 3.09 and 3 at 3.15 Å) [RbF₁₂ anticuboctahedron]. Zr has 6 F at 2.02 Å [ZrF₆ octahedron]. F has 1 Zr at 2.02 Å and 4 Rb (1 at 2.90, 2 at 3.09 and 1 at 3.15 Å). The shortest Rb–Zr distance is 3.82 Å.", "Formation energy: −3.532 eV per atom, from bcc Rb (space group Im-3m), hcp Zr (space group P6_3/mmc) and F₂ molecules.", "Magnetism: no moments survive from a start with parallel spins.", "Band gap (rev-vdW-DF2): 6.89 eV, indirect, from a point near k = (0, 0.26, 0.33) to Γ. The least direct gap is 6.90 eV, at Γ. Here k is in the reciprocal axes of the conventional cell."]}, "run_times": {"this_calculation": ["VASP, rev-vdW-DF2 single point, 2 runs (9 atoms): 37 s (36 k-points, spin-polarised, light settings) and 60 s (175 k-points) on 16 vCPUs (Intel Xeon).", "The learned potential PET-OMat, finite-difference Hessian to precondition DFT's relaxation (9 atoms): 8 s on 4 vCPUs (AMD EPYC).", "VASP, rev-vdW-DF2 relaxation (9 atoms, 36 k-points, 3 steps): 65 s on 16 vCPUs (Intel Xeon).", "VASP, rev-vdW-DF2 single point with band energies (9 atoms, 80 k-points, bands at 84 k-points): 82 s on 16 vCPUs (Intel Xeon).", "Together these used 66 vCPU-minutes."]}}